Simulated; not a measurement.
{"material": "amorphous LaTaO₄ on monolayer MoSe₂", "family": "amorphous insulators on monolayer channels", "design": {"channel": "MoSe2", "host": "La", "guest": "Ta", "share": 0.5, "nitrogen": 0}, "what": "one periodic stack of amorphous LaTaO₄ and monolayer MoSe₂, with two interfaces", "formula": "La19Mo12Ta19H8O80Se24", "method": "A stack is periodic, with one perfect trigonal prismatic sheet of 12 formula units between the two faces of a film of the insulator. The film was melted and quenched alone by the learned potential PET-MAD, with every mass set to 25 u, and four hydrogens on each face, which extra anions balance (two H₂O in an oxide). Restraints kept it within 21 Å, the anions apart, and each hydrogen on an anion near its face. That potential, with D3's dispersion, laid the sheet on the film and set the stack's height. Then r²SCAN+rVV10 relaxed its atoms for up to about eight steps at Γ, and r²SCAN at one other k-point lined up the sheet and the film's middle by the potentials at their atoms. The insulator's edges are medians over 6 cells of the glass alone, which PET-MAD quenched and r²SCAN relaxed. They are from PBE0 with 1/ε∞ of exact exchange, in one snapshot of PET-MAD's zero-point and 300 K vibrations. The sheet is cut from the 2H crystal, as r²SCAN+rVV10 relaxes that. Its edges are the free sheet's in HSE06, each moved as spin–orbit coupling moves r²SCAN's. The code is our DFT code, but for the crystal, the spin–orbit shifts and the glass's ε∞, which are VASP's.", "check_against_measurements": {"summary": "This method failed its check, against 20 barriers for holes by photoemission on MoS₂ and WS₂ of one or more layers. A change of insulator was 1.31 eV off (root mean square), where 0.5 was allowed and predicting no change gives 1.28. The values were 1.0 eV off, and the worst, one each of TiO₂ and ZnO, 2.5 eV. Three changes of channel on silica were 0.95 eV off, against 0.57. Six conduction edges by internal photoemission were from 0.4 eV too low to 1.4 eV too high. These figures are from before hydrogen was tethered to the anions in the melt. The channel's gap, which the barrier for electrons subtracts, is unchecked, as are the density, the permittivity and the bonds.", "properties": {}}, "caveats": ["The barriers rest on the dipoles of the film's faces, which the potential and the assumed amount of hydrogen set, and the standard errors leave that out. The potential feels no long-range field, and nothing keeps a film unpolarised. So a stack's barriers are for the film's middle, between faces whose own can differ by 2 eV. An insulator that is grown on a sheet may meet it quite differently, and its screening of the sheet's gap isn't included.", "A stack has a gap if r²SCAN gives it over 0.3 eV at its one k-point. The others are averaged in, and the mean is unsound if they are the majority.", "By our own rule, a cell is partly crystallised if its cations' strongest Bragg peak is over half a perfect crystal's. Glassy ones have 0.15 to 0.4 of it, and some lie between.", "The hybrid's gaps of these glasses can miss those of real films by about 2 eV either way. Silica's is 9.9 eV against a measured 8.9 (Afanas'ev and Stesmans, 2000).", "The quick quench leaves defects in some films, such as molecules of water, or silicon with under four anions."], "this_stack": {"electron_barrier_ev": 2.195, "hole_barrier_ev": 1.805, "r2scan_gap_at_one_k_point_ev": 1.871}, "mean_of_all_stacks": {"electron_barrier_ev": 2.312, "hole_barrier_ev": 1.686, "percent_with_a_gap": 100.0}, "partly_crystallised": false, "strongest_bragg_peak_of_the_cations": 0.239, "closest_pair_across_without_hydrogen": {"atoms": "Se–O", "angstrom": 2.67}, "hydrogens_on_no_anion": 0, "oxygens_with_two_or_more_hydrogens": 1, "quench_ps": 15.3, "structure_from_learned_potential": {"lattice_angstrom": [[11.46, 0.0, 0.0], [-5.73, 9.924, 0.0], [0.0, 0.0, 24.887]], "sites_fractional": [["Mo", 0.1807, 0.6574, 0.066], ["Se", 0.8472, 0.3234, 0.9999], ["Se", 0.8492, 0.3254, 0.1336], ["Mo", 0.3509, 0.9924, 0.0677], ["Se", 0.0136, 0.6565, 0.9996], ["Se", 0.014, 0.6573, 0.1321], ["Mo", 0.1818, 0.1596, 0.0669], ["Se", 0.8482, 0.8247, 0.9991], ["Se", 0.8474, 0.8225, 0.1325], ["Mo", 0.3484, 0.491, 0.066], ["Se", 0.0154, 0.1572, 0.9999], ["Se", 0.0143, 0.1578, 0.1332], ["Mo", 0.5142, 0.8238, 0.0662], ["Se", 0.1814, 0.4912, 0.9993], ["Se", 0.1802, 0.4898, 0.1314], ["Mo", 0.5149, 0.3244, 0.0672], ["Se", 0.1829, 0.9916, 0.001], ["Se", 0.1803, 0.9895, 0.1312], ["Mo", 0.6826, 0.6574, 0.0658], ["Se", 0.3484, 0.324, 0.0002], ["Se", 0.3482, 0.326, 0.1335], ["Mo", 0.849, 0.9904, 0.0664], ["Se", 0.5148, 0.658, 0.9994], ["Se", 0.5172, 0.658, 0.1314], ["Mo", 0.6817, 0.1589, 0.0674], ["Se", 0.3476, 0.8267, 0.0012], ["Se", 0.3476, 0.8223, 0.1333], ["Mo", 0.8471, 0.4902, 0.0667], ["Se", 0.5155, 0.1578, 0.0007], ["Se", 0.5161, 0.1594, 0.134], ["Mo", 0.0124, 0.822, 0.066], ["Se", 0.6806, 0.4894, 0.9999], ["Se", 0.6809, 0.4916, 0.1335], ["Mo", 0.0138, 0.3235, 0.0661], ["Se", 0.6817, 0.9917, 0.0003], ["Se", 0.6816, 0.99, 0.1325], ["O", 0.0306, 0.2528, 0.5222], ["O", 0.2833, 0.9829, 0.3134], ["Ta", 0.5245, 0.4088, 0.4413], ["O", 0.4988, 0.238, 0.4624], ["O", 0.6641, 0.8809, 0.5904], ["La", 0.8905, 0.3922, 0.2973], ["O", 0.2897, 0.5272, 0.7381], ["Ta", 0.4256, 0.6297, 0.3754], ["La", 0.0692, 0.4456, 0.4659], ["O", 0.2114, 0.4444, 0.6176], ["O", 0.6459, 0.8116, 0.4842], ["Ta", 0.2046, 0.3243, 0.3563], ["O", 0.669, 0.6927, 0.2635], ["O", 0.4528, 0.7648, 0.4262], ["Ta", 0.8188, 0.4693, 0.5293], ["O", 0.2565, 0.5025, 0.4007], ["Ta", 0.4834, 0.121, 0.2886], ["O", 0.4781, 0.5721, 0.8099], ["O", 0.1707, 0.3737, 0.8445], ["O", 0.0656, 0.3159, 0.3137], ["O", 0.5436, 0.6633, 0.6991], ["O", 0.0518, 0.2175, 0.7126], ["O", 0.6558, 0.3898, 0.3857], ["Ta", 0.6494, 0.9415, 0.7554], ["O", 0.4013, 0.0641, 0.7663], ["O", 0.1522, 0.1415, 0.3356], ["O", 0.4833, 0.0398, 0.5767], ["Ta", 0.5406, 0.7767, 0.6421], ["La", 0.9371, 0.2632, 0.815], ["O", 0.6052, 0.0432, 0.4518], ["O", 0.0008, 0.545, 0.3632], ["O", 0.3195, 0.3515, 0.6892], ["O", 0.033, 0.9034, 0.7209], ["O", 0.1942, 0.6996, 0.5136], ["O", 0.0524, 0.6973, 0.6682], ["La", 0.2974, 0.0948, 0.5605], ["O", 0.7033, 0.523, 0.48], ["O", 0.4699, 0.8579, 0.7842], ["O", 0.6655, 0.3259, 0.5682], ["O", 0.2708, 0.9471, 0.6743], ["O", 0.0589, 0.5118, 0.8006], ["O", 0.408, 0.3074, 0.7765], ["La", 0.5761, 0.8461, 0.2586], ["O", 0.3956, 0.7249, 0.3215], ["O", 0.1265, 0.8141, 0.4101], ["La", 0.9029, 0.0734, 0.3355], ["O", 0.5624, 0.5763, 0.3879], ["O", 0.8744, 0.8178, 0.6351], ["O", 0.8869, 0.598, 0.7582], ["O", 0.8776, 0.8216, 0.3532], ["O", 0.3969, 0.2144, 0.2618], ["O", 0.7396, 0.8755, 0.7942], ["La", 0.4245, 0.8445, 0.52], ["O", 0.9164, 0.9882, 0.5405], ["La", 0.6099, 0.295, 0.765], ["O", 0.7274, 0.9121, 0.6904], ["O", 0.3251, 0.2998, 0.5758], ["O", 0.2123, 0.7589, 0.7586], ["Ta", 0.0088, 0.1093, 0.4843], ["O", 0.7759, 0.1686, 0.6256], ["La", 0.8597, 0.6292, 0.4019], ["Ta", 0.3651, 0.9132, 0.7288], ["O", 0.1155, 0.8515, 0.5708], ["Ta", 0.041, 0.6001, 0.7408], ["O", 0.0473, 0.469, 0.6911], ["O", 0.3665, 0.3126, 0.3945], ["O", 0.7798, 0.3462, 0.8295], ["O", 0.3803, 0.7331, 0.9043], ["O", 0.2922, 0.9507, 0.4876], ["Ta", 0.055, 0.8634, 0.6461], ["Ta", 0.4558, 0.4826, 0.7468], ["O", 0.9671, 0.5923, 0.4748], ["O", 0.9411, 0.802, 0.4799], ["O", 0.3612, 0.4675, 0.3158], ["O", 0.5626, 0.2155, 0.6763], ["O", 0.924, 0.9542, 0.2596], ["O", 0.8556, 0.608, 0.5745], ["O", 0.0906, 0.5723, 0.2515], ["Ta", 0.3603, 0.4715, 0.5615], ["O", 0.786, 0.22, 0.3692], ["O", 0.3524, 0.6051, 0.229], ["O", 0.6282, 0.5037, 0.7346], ["O", 0.517, 0.6157, 0.5935], ["La", 0.2861, 0.0672, 0.4053], ["La", 0.1788, 0.7392, 0.3226], ["O", 0.3762, 0.7427, 0.6095], ["Ta", 0.6255, 0.181, 0.6139], ["La", 0.7881, 0.7427, 0.7334], ["O", 0.503, 0.1165, 0.3656], ["O", 0.2641, 0.5275, 0.5195], ["O", 0.451, 0.4659, 0.4946], ["La", 0.7625, 0.7435, 0.5435], ["O", 0.4825, 0.9837, 0.2495], ["O", 0.6619, 0.888, 0.3534], ["O", 0.8522, 0.0266, 0.4327], ["La", 0.1288, 0.6047, 0.6009], ["Ta", 0.1747, 0.3939, 0.6903], ["O", 0.7737, 0.0911, 0.2645], ["O", 0.7909, 0.331, 0.4672], ["O", 0.0822, 0.2486, 0.4174], ["Ta", 0.8591, 0.7678, 0.2831], ["Ta", 0.6643, 0.2286, 0.415], ["O", 0.0394, 0.8015, 0.2649], ["La", 0.1617, 0.0382, 0.254], ["La", 0.5698, 0.4525, 0.2965], ["La", 0.2318, 0.1281, 0.7239], ["O", 0.8067, 0.5781, 0.3015], ["Ta", 0.1029, 0.795, 0.4881], ["La", 0.8972, 0.0587, 0.6269], ["O", 0.8782, 0.1265, 0.8829], ["O", 0.1673, 0.0996, 0.482], ["O", 0.7235, 0.1236, 0.7651], ["La", 0.3031, 0.6189, 0.8285], ["Ta", 0.6585, 0.9196, 0.4281], ["O", 0.956, 0.4368, 0.5531], ["O", 0.5109, 0.9152, 0.6867], ["O", 0.6484, 0.2853, 0.2795], ["O", 0.1322, 0.0567, 0.6332], ["H", 0.8165, 0.1033, 0.23], ["H", 0.0706, 0.6104, 0.2205], ["H", 0.2628, 0.5961, 0.2313], ["H", 0.3491, 0.5484, 0.2594], ["H", 0.8336, 0.4405, 0.8381], ["H", 0.8388, 0.0315, 0.8874], ["H", 0.4582, 0.8216, 0.9054], ["H", 0.2075, 0.3288, 0.865]]}, "structure_after_r2scan": {"lattice_angstrom": [[11.46, 0.0, 0.0], [-5.73, 9.924, 0.0], [0.0, 0.0, 24.887]], "sites_fractional": [["Mo", 0.1954, 0.6586, 0.0622], ["Se", 0.8606, 0.3234, 0.9954], ["Se", 0.8631, 0.3253, 0.1297], ["Mo", 0.3641, 0.9929, 0.0648], ["Se", 0.0278, 0.6577, 0.9955], ["Se", 0.0278, 0.6576, 0.1285], ["Mo", 0.1954, 0.1597, 0.0634], ["Se", 0.862, 0.825, 0.9954], ["Se", 0.8615, 0.8234, 0.1296], ["Mo", 0.3621, 0.4923, 0.0622], ["Se", 0.0292, 0.1572, 0.9955], ["Se", 0.0279, 0.1587, 0.1299], ["Mo", 0.5274, 0.8237, 0.0632], ["Se", 0.1954, 0.4923, 0.9949], ["Se", 0.1933, 0.4897, 0.128], ["Mo", 0.5284, 0.3247, 0.0634], ["Se", 0.1973, 0.9927, 0.9971], ["Se", 0.1944, 0.9906, 0.1291], ["Mo", 0.6961, 0.6581, 0.0626], ["Se", 0.3618, 0.3245, 0.9961], ["Se", 0.3623, 0.3272, 0.13], ["Mo", 0.8627, 0.9909, 0.0628], ["Se", 0.5295, 0.6592, 0.9957], ["Se", 0.53, 0.6572, 0.1289], ["Mo", 0.6953, 0.1585, 0.0634], ["Se", 0.3626, 0.8286, 0.9972], ["Se", 0.3606, 0.8226, 0.1305], ["Mo", 0.8613, 0.4903, 0.0625], ["Se", 0.5283, 0.1576, 0.9968], ["Se", 0.5308, 0.1605, 0.1309], ["Mo", 0.0273, 0.824, 0.0625], ["Se", 0.6943, 0.4902, 0.9959], ["Se", 0.6957, 0.4917, 0.13], ["Mo", 0.0278, 0.3238, 0.0618], ["Se", 0.6946, 0.9909, 0.9965], ["Se", 0.6955, 0.9905, 0.1297], ["O", 0.0284, 0.2547, 0.5217], ["O", 0.2806, 0.9803, 0.3125], ["Ta", 0.5206, 0.4096, 0.4424], ["O", 0.4946, 0.2376, 0.4624], ["O", 0.6582, 0.8791, 0.5923], ["La", 0.8869, 0.3885, 0.2983], ["O", 0.2785, 0.5197, 0.7421], ["Ta", 0.4226, 0.6284, 0.3749], ["La", 0.0645, 0.4458, 0.4661], ["O", 0.2068, 0.4432, 0.6193], ["O", 0.6358, 0.8151, 0.4875], ["Ta", 0.2025, 0.3246, 0.3563], ["O", 0.6658, 0.6913, 0.2634], ["O", 0.4484, 0.7642, 0.4254], ["Ta", 0.8127, 0.4677, 0.5303], ["O", 0.253, 0.501, 0.4005], ["Ta", 0.4793, 0.1197, 0.288], ["O", 0.467, 0.5702, 0.8134], ["O", 0.1609, 0.3793, 0.8503], ["O", 0.0641, 0.3148, 0.313], ["O", 0.534, 0.664, 0.7025], ["O", 0.045, 0.2128, 0.713], ["O", 0.6527, 0.3904, 0.3867], ["Ta", 0.6443, 0.9412, 0.7572], ["O", 0.3929, 0.0639, 0.7685], ["O", 0.1497, 0.1399, 0.3358], ["O", 0.4792, 0.0394, 0.5778], ["Ta", 0.5346, 0.7757, 0.6441], ["La", 0.9299, 0.27, 0.8197], ["O", 0.5992, 0.0436, 0.4517], ["O", 0.9986, 0.5418, 0.3646], ["O", 0.315, 0.3512, 0.6912], ["O", 0.0259, 0.9019, 0.7217], ["O", 0.1904, 0.6996, 0.5149], ["O", 0.0516, 0.6986, 0.669], ["La", 0.2932, 0.0934, 0.561], ["O", 0.6986, 0.5227, 0.4811], ["O", 0.4643, 0.8585, 0.7859], ["O", 0.662, 0.3259, 0.5706], ["O", 0.2654, 0.948, 0.6756], ["O", 0.0513, 0.5162, 0.8031], ["O", 0.3991, 0.3074, 0.7798], ["La", 0.5805, 0.8509, 0.2604], ["O", 0.3937, 0.725, 0.3208], ["O", 0.1238, 0.8127, 0.4104], ["La", 0.9024, 0.0735, 0.3387], ["O", 0.5605, 0.5764, 0.3891], ["O", 0.8684, 0.8158, 0.6359], ["O", 0.8799, 0.5972, 0.7578], ["O", 0.8764, 0.8223, 0.3534], ["O", 0.3929, 0.2126, 0.2604], ["O", 0.7331, 0.8742, 0.7966], ["La", 0.4231, 0.8425, 0.5219], ["O", 0.912, 0.989, 0.5414], ["La", 0.6013, 0.2967, 0.7672], ["O", 0.7221, 0.9108, 0.6925], ["O", 0.3192, 0.2982, 0.5767], ["O", 0.2078, 0.7589, 0.7594], ["Ta", 0.0042, 0.1094, 0.4846], ["O", 0.7717, 0.1689, 0.627], ["La", 0.8567, 0.6291, 0.4028], ["Ta", 0.3606, 0.9146, 0.7303], ["O", 0.1084, 0.8509, 0.5708], ["Ta", 0.0358, 0.601, 0.7413], ["O", 0.0421, 0.4679, 0.6935], ["O", 0.3642, 0.3135, 0.3937], ["O", 0.7725, 0.3523, 0.8321], ["O", 0.3989, 0.7241, 0.9072], ["O", 0.2878, 0.9507, 0.4879], ["Ta", 0.0498, 0.8623, 0.6468], ["Ta", 0.4464, 0.482, 0.7501], ["O", 0.963, 0.5929, 0.476], ["O", 0.9373, 0.8023, 0.4798], ["O", 0.3592, 0.4694, 0.3155], ["O", 0.557, 0.2136, 0.6786], ["O", 0.9164, 0.9531, 0.2596], ["O", 0.8522, 0.6077, 0.5753], ["O", 0.0888, 0.5723, 0.2518], ["Ta", 0.3548, 0.4704, 0.5632], ["O", 0.7819, 0.2181, 0.3705], ["O", 0.3581, 0.6133, 0.2264], ["O", 0.6196, 0.5041, 0.7375], ["O", 0.5108, 0.6137, 0.5961], ["La", 0.2833, 0.0675, 0.4057], ["La", 0.1752, 0.7364, 0.3239], ["O", 0.3703, 0.7428, 0.6118], ["Ta", 0.6204, 0.1798, 0.6159], ["La", 0.7832, 0.7431, 0.7346], ["O", 0.4996, 0.1186, 0.3651], ["O", 0.2601, 0.5284, 0.5212], ["O", 0.4451, 0.464, 0.4959], ["La", 0.7587, 0.7444, 0.544], ["O", 0.4852, 0.9866, 0.2481], ["O", 0.6587, 0.8878, 0.3538], ["O", 0.8449, 0.0227, 0.4346], ["La", 0.1227, 0.601, 0.6016], ["Ta", 0.1677, 0.39, 0.6917], ["O", 0.7792, 0.1008, 0.2661], ["O", 0.7868, 0.3318, 0.4677], ["O", 0.0753, 0.2449, 0.4165], ["Ta", 0.8557, 0.7673, 0.2833], ["Ta", 0.6594, 0.2279, 0.416], ["O", 0.035, 0.8011, 0.2634], ["La", 0.1573, 0.0372, 0.2543], ["La", 0.5667, 0.4499, 0.2993], ["La", 0.2264, 0.1263, 0.7244], ["O", 0.8055, 0.5788, 0.3024], ["Ta", 0.0995, 0.7948, 0.489], ["La", 0.8915, 0.0567, 0.6283], ["O", 0.8721, 0.1247, 0.8866], ["O", 0.1627, 0.0993, 0.4817], ["O", 0.7216, 0.1234, 0.7686], ["La", 0.2965, 0.6229, 0.8297], ["Ta", 0.651, 0.9184, 0.4288], ["O", 0.9504, 0.4348, 0.5534], ["O", 0.5069, 0.9167, 0.6884], ["O", 0.6448, 0.2852, 0.2802], ["O", 0.1277, 0.0552, 0.6338], ["H", 0.8285, 0.105, 0.2339], ["H", 0.0652, 0.6145, 0.2234], ["H", 0.2689, 0.605, 0.2296], ["H", 0.3546, 0.5546, 0.2562], ["H", 0.8267, 0.4488, 0.8366], ["H", 0.8174, 0.0283, 0.8829], ["H", 0.4887, 0.8008, 0.9046], ["H", 0.2037, 0.336, 0.8681]]}, "definitions": "The barrier for holes is the channel's valence edge less the insulator's, and that for electrons is the insulator's conduction edge less the channel's. By our own rule, the glass's valence edge passes over one filled level for every 20 anions, which in oxides usually puts it 0.2 to 0.7 eV under the highest, and with nitrogen can put it further. Its conduction edge passes over up to as many empty levels that are spread over fewer than ten atoms.", "run_times": ["r²SCAN and HSE06 on the channel in our DFT code, 2 runs (3 to 12 atoms): 10 to 58 s each on 16 vCPUs (AMD EPYC).", "melt, quench and vibrations of the glass with PET-MAD, 6 runs (96 atoms): 707 to 2,110 s each on 4 vCPUs (AMD EPYC, Intel Xeon).", "r²SCAN relaxation of the glass in our DFT code, 6 runs (96 atoms): 249 to 568 s each on 16 vCPUs (AMD EPYC).", "levels of the glass in our DFT code, once with HSE06 and twice with dielectric-dependent PBE0, 6 runs (96 atoms): 239 to 573 s each on 16 vCPUs (AMD EPYC, Intel Xeon).", "melt and quench of the film with PET-MAD, 16 runs (126 atoms): 955 to 2,095 s each on 4 vCPUs (AMD EPYC, Intel Xeon).", "relaxation of the sheet on the film with PET-MAD and D3, 16 runs (162 atoms): 455 to 770 s each on 4 vCPUs (AMD EPYC).", "r²SCAN+rVV10 relaxation of the stack in our DFT code, 15 runs (162 atoms): 79 to 463 s each on 16 vCPUs (AMD EPYC, Intel Xeon).", "r²SCAN+rVV10 relaxation of the stack in our DFT code, with no result as it stopped with an error, 2 runs: 568 to 605 s each on 16 vCPUs (AMD EPYC)."]}